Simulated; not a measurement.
{"title": "Diffusion of C through ZrSi₂, as an interstitial", "series": ["C in silicides, between the sites", "Light impurities in ZrSi₂, between the sites"], "method": "Plane-wave PAW DFT in VASP 6.6.1, in a neutral periodic cell of the ideal crystal, of fixed size, with no spin–orbit coupling. The supercells have no spin, though PBEsol tested the guest's main structures for a moment. The learned potentials PET-MAD-S 1.6 and PET-OMat-S 1.0 proposed structures and shaped the optimiser's steps, and give none of the values. r²SCAN relaxed them with quicker settings: a coarse 2×2×2 k-mesh, a smearing of 0.2 eV, a cutoff of 400 eV, and softer PAW datasets, some with fewer semicore shells. Those also gave the guest's force constants, by central differences with the host held still. Its final energies are single points at 500 eV, with the recommended or harder datasets, on a 4×4×4 mesh in the coarse mesh's density (Harris's energy), extrapolated from a smearing of 0.1 eV to none. For those each structure was given any symmetry that it had within 0.1 Å, and stretched to those datasets' lattice, which was relaxed at 800 eV. r²SCAN+rVV10, PBEsol and RPBE gave single points at those structures on the coarse mesh, stretched to each one's own lattice (for r²SCAN+rVV10 only to first order, by the pressure), and take r²SCAN's correction for the mesh and its force constants. Each relaxed its own gases and elements.", "search": "Between them the potentials found 35 forms and tried 221 paths. r²SCAN's runs on those that could matter numbered 92 for single points, 8 for relaxations and 12 for searches for saddles. Each new saddle that converged was followed down to its ends. Twenty random cases were searched again, harder and from another seed but with the same potentials. They gave no path that was over 0.02 eV (1%) lower. The guest may push out a host atom that stays near, but the crystal has no other defect. In a real film, grain boundaries are often much faster than the lattice.", "definitions": "A migration barrier is the highest saddle of the lowest path found on which the guest can travel without end in those directions, over its lowest form. Directions are on the conventional cell's three axes. The diffusivity is a lone interstitial's, from harmonic transition-state theory for each hop found, summed over the crystal's network of them. It counts only the guest's own vibrations, and leaves out the host's, tunnelling, recrossing, expansion, melting and changes of phase. The theory fails where a barrier is under a few kT, and an error of 0.1 eV is 0.75 decades at 400 °C. The activation energy and D₀ are those of the tangent to ln D against 1/kT. The permeability is the interstitials' steady flux times a film's thickness, with 1 bar of each named gas on one side and no guest on the other. It assumes a dilute solution, surfaces in equilibrium with the gases, and that no compound of the guest forms, so under a reactive gas it's only a coefficient, to be scaled down to the guest's real activity. A relaxation volume is the defect's swelling of the crystal at a fixed shape: the rise in the cell's pressure times its volume, over the bulk modulus for an even scaling of the perfect crystal. A free crystal's can differ much where the crystal is anisotropic or its atoms shift under pressure, and a small one even in sign. The strain energy is roughly what the even swelling would release, and hasn't been taken off.", "known_errors": "The main method was set against measurements of B, C, N or O in compounds: 1 of its activation energies was off by 8% (0.17 eV too high). That had too few cases for a verdict. Any other quantity here is unchecked. In tests, a still finer mesh moved barriers by up to 0.04 eV (3%) in eight cases, harder datasets at 600 eV by up to 0.01 eV (1%) in six, and a self-consistent density by as much in five. The fine mesh's own correction can be 0.2 eV (about 10%), so the path that the coarse one chose may not be quite the lowest. The cell's size wasn't tested. Relaxation volumes come from the coarse mesh, and were up to 12% off for five interstitials, and probably about 20% for copper's vacancy, though one doubtful test gave 50%. A hop that seemed to lie well under the highest had only one single point, which can miss its top.", "doubts": ["Some of these results are doubtful; see the notes after them."], "host": {"name": "ZrSi₂", "structure": "ZrSi₂ type (C49)", "space_group": "Cmcm (63)", "r²SCAN lattice constants, Å": [3.688, 14.867, 3.666], "r²SCAN bulk modulus, under a uniform stretch with no relaxation, GPa": 136, "supercell": "120 sites, about 14 Å or more from their images", "formation energy, eV per atom": {"r²SCAN": -0.66, "r²SCAN+rVV10": -0.68, "PBEsol": -0.76, "RPBE": -0.63}, "r²SCAN mean Bader charges, e": {"Zr": 1.41, "Si": -0.71}}, "traps": "In r²SCAN, the Si vacancy binds this guest by 1.54 eV. In r²SCAN, the Zr vacancy binds this guest by 1.21 eV. With vacancies in equilibrium, r²SCAN has at most about 10^-6 of the guests as interstitials at 400 °C. So a measured diffusivity would be that much lower, unless the guest moves faster with vacancies, which wasn't calculated. Such traps lower the effective diffusivity, but not the steady permeation by interstitials.", "values": {"migration barrier along [0 0 1], eV": {"static": {"r²SCAN": 1.19, "r²SCAN+rVV10": 1.19, "PBEsol": 1.19, "RPBE": 1.13}, "with zero-point energies": {"r²SCAN": 1.15, "r²SCAN+rVV10": 1.15, "PBEsol": 1.15, "RPBE": 1.09}}, "migration barrier within the (0 1 0) plane, eV": {"static": {"r²SCAN": 1.21, "r²SCAN+rVV10": 1.21, "PBEsol": 1.2, "RPBE": 1.14}, "with zero-point energies": {"r²SCAN": 1.17, "r²SCAN+rVV10": 1.17, "PBEsol": 1.16, "RPBE": 1.1}}, "migration barrier in all three dimensions, eV": {"static": {"r²SCAN": 1.61, "r²SCAN+rVV10": 1.6, "PBEsol": 1.53, "RPBE": 1.51}, "with zero-point energies": {"r²SCAN": 1.55, "r²SCAN+rVV10": 1.54, "PBEsol": 1.48, "RPBE": 1.45}}, "agreement": "r²SCAN, r²SCAN+rVV10, PBEsol and RPBE put the lowest static barrier from 1.13 to 1.19 eV, a spread of 5% of r²SCAN's value.", "diffusivity in the fastest direction": {"direction, in r²SCAN at 400 °C": "along [0 0 1]", "log₁₀ D, with D in m²/s": {"100 °C": {"r²SCAN": -21.5, "r²SCAN+rVV10": -21.4, "PBEsol": -21.5, "RPBE": -20.7}, "400 °C": {"r²SCAN": -14.5, "r²SCAN+rVV10": -14.5, "PBEsol": -14.5, "RPBE": -14.1}, "800 °C": {"r²SCAN": -11.3, "r²SCAN+rVV10": -11.3, "PBEsol": -11.3, "RPBE": -11.1}}, "activation energy at 400 °C, eV": {"r²SCAN": 1.15, "r²SCAN+rVV10": 1.14, "PBEsol": 1.15, "RPBE": 1.08}, "log₁₀ D₀ at 400 °C, with D₀ in m²/s": {"r²SCAN": -5.9, "r²SCAN+rVV10": -5.9, "PBEsol": -5.9, "RPBE": -6.0}}, "diffusivity in the slowest direction": {"direction, in r²SCAN at 400 °C": "along [0 1 0]", "log₁₀ D, with D in m²/s": {"100 °C": {"r²SCAN": -27.0, "r²SCAN+rVV10": -26.9, "PBEsol": -26.0, "RPBE": -25.6}, "400 °C": {"r²SCAN": -17.5, "r²SCAN+rVV10": -17.4, "PBEsol": -17.0, "RPBE": -16.8}, "800 °C": {"r²SCAN": -13.1, "r²SCAN+rVV10": -13.0, "PBEsol": -12.8, "RPBE": -12.7}}, "activation energy at 400 °C, eV": {"r²SCAN": 1.58, "r²SCAN+rVV10": 1.57, "PBEsol": 1.5, "RPBE": 1.47}, "log₁₀ D₀ at 400 °C, with D₀ in m²/s": {"r²SCAN": -5.7, "r²SCAN+rVV10": -5.7, "PBEsol": -5.7, "RPBE": -5.7}}, "log₁₀ of the permeability in the fastest direction, in atoms m⁻¹ s⁻¹": {"under CH₄ and H₂": {"100 °C": {"r²SCAN": -37.0, "r²SCAN+rVV10": -36.0, "PBEsol": -38.2, "RPBE": -36.3}, "400 °C": {"r²SCAN": -8.2, "r²SCAN+rVV10": -7.6, "PBEsol": -8.8, "RPBE": -7.8}, "800 °C": {"r²SCAN": 5.4, "r²SCAN+rVV10": 5.8, "PBEsol": 5.0, "RPBE": 5.6}}}}, "the lowest form, in r²SCAN": {"form": "The guest lies 1.82 Å from the nearest site, which is one of Si.", "guest's nearest atoms' distances, Å": {"Si": [1.85, 1.92, 1.92], "Zr": [2.17, 2.17]}, "guest's Bader charge, e": -2.55, "guest's Bader volume, Å³": 13.4, "quanta of the guest's vibrations, meV": [72, 80, 90], "relaxation volume, Å³": 11.9, "strain energy of the fixed cell, eV": 0.03, "atoms around the guest (x y z from it, Å)": "Si 0.00 -1.85 0.00; Si 1.65 0.98 0.00; Si -1.65 0.98 0.00; Zr 0.00 0.31 -2.15; Zr 0.00 0.31 2.15; Si 1.87 -1.84 -1.91; Si 1.87 -1.84 1.91; Si -1.87 -1.84 -1.91; Si -1.87 -1.84 1.91"}, "the highest saddle for travel along [0 0 1], in r²SCAN": {"on a hop in which": "the guest moves 1.13 Å", "form": "The guest lies 1.12 Å from the nearest site, which is one of Si. Site with no atom of its own within 0.7 Å: Si (1.1 Å from the guest). An atom of Si (1.8 Å from the guest) lies off the sites, or shares one.", "guest's nearest atoms' distances, Å": {"Si": [1.76, 1.95], "Zr": [2.08]}, "guest's Bader charge, e": -2.08, "guest's Bader volume, Å³": 13.6, "quanta of the guest's vibrations across the path, meV": [53, 108], "relaxation volume, Å³": 11.5, "strain energy of the fixed cell, eV": 0.03, "atoms around the guest (x y z from it, Å)": "Si -0.42 -1.29 1.12; Si 1.38 -0.78 -1.14; Zr -0.46 1.43 -1.44; Si 1.44 2.03 0.50; Zr -0.38 1.19 2.30; Si -2.26 -0.84 -1.30; Si 1.54 -0.94 2.48; Si -2.27 2.12 0.52; Si -0.42 -0.86 -3.13; Si 3.28 -0.90 0.53; Zr 1.48 -3.12 0.60"}, "path": {"about": "These hops can be repeated without end, with any steps between forms that differ by under 0.35 Å, which are taken to have no barrier and aren't listed. Energies here are r²SCAN's with the quicker settings, which can be 0.1 eV or more off, over form A, which is the lowest. A form with no energy wasn't fully relaxed in DFT, and its shape may be a learned potential's.", "forms": {"A": {"energy, eV": 0.0, "form": "The guest lies 1.82 Å from the nearest site, which is one of Si.", "guest's nearest atoms' distances, Å": {"Si": [1.85, 1.92, 1.92], "Zr": [2.17, 2.17]}}, "B": {"energy, eV": 0.88, "form": "The guest lies 1.47 Å from the nearest site, which is one of Si.", "guest's nearest atoms' distances, Å": {"Si": [1.79, 1.89, 1.98], "Zr": [2.15]}}, "C": {"energy, eV": 0.95, "form": "The guest lies 0.96 Å from the nearest site, which is one of Si. Site with no atom of its own within 0.7 Å: Si (1.0 Å from the guest). An atom of Si (1.8 Å from the guest) lies off the sites, or shares one.", "guest's nearest atoms' distances, Å": {"Si": [1.76, 2.01, 2.01], "Zr": [2.13]}}, "D": {"energy, eV": 0.83, "form": "The guest lies 1.03 Å from the nearest site, which is one of Si. Site with no atom of its own within 0.7 Å: Si (1.0 Å from the guest). An atom of Si (1.7 Å from the guest) lies off the sites, or shares one.", "guest's nearest atoms' distances, Å": {"Si": [1.75, 1.94, 1.94]}}, "E": {"energy, eV": 0.93, "form": "The guest lies 1.84 Å from the nearest site, which is one of Zr.", "guest's nearest atoms' distances, Å": {"Si": [1.92, 1.92, 1.94, 1.94], "Zr": [2.11]}}}, "hops": [{"from": "A", "to": "B", "in which": "the guest moves 1.01 Å", "top, eV": 1.0}, {"from": "B", "to": "C", "in which": "the guest moves 1.13 Å", "top, eV": 1.2}, {"from": "C", "to": "D", "in which": "the guest moves 0.68 Å", "top, eV": 0.95}, {"from": "D", "to": "E", "in which": "the guest moves 0.94 Å", "top, eV": 1.08}, {"from": "E", "to": "D", "in which": "the guest moves 0.94 Å", "top, eV": 1.08}, {"from": "D", "to": "C", "in which": "the guest moves 0.68 Å", "top, eV": 0.95}, {"from": "C", "to": "B", "in which": "the guest moves 1.13 Å", "top, eV": 1.2}, {"from": "B", "to": "A", "in which": "the guest moves 1.01 Å", "top, eV": 1.0}]}, "notes_on_the_results": {"doubts": ["The hop that limits travel within the (0 1 0) plane has no final energy, so that barrier is rougher.", "The hop that limits travel in all three dimensions has no final energy, so that barrier is rougher.", "The barrier of a further direction rests on a hop that DFT checked only by single points, as no descent from a saddle confirmed it. No path was found without that hop."]}, "run_times": ["a perfect crystal, relaxed in r²SCAN in VASP, 5 runs (2 to 6 atoms): 68 to 1,151 s each on 32 vCPUs (AMD EPYC, Intel Xeon).", "a perfect crystal, relaxed in PBEsol in VASP, 4 runs (2 to 6 atoms): 35 to 1,003 s each on 32 vCPUs (AMD EPYC).", "a perfect crystal, relaxed in RPBE in VASP, 4 runs (2 to 6 atoms): 33 to 723 s each on 32 vCPUs (AMD EPYC, Intel Xeon).", "a perfect crystal, relaxed in r²SCAN+rVV10 in VASP, 4 runs (2 to 6 atoms): 68 to 1,486 s each on 32 vCPUs (AMD EPYC).", "a reference gas, relaxed in r²SCAN in VASP, with its vibrations, 2 runs (2 to 5 atoms): 197 to 443 s each on 16 vCPUs (AMD EPYC).", "a reference gas, relaxed in PBEsol in VASP, with its vibrations, 2 runs (2 to 5 atoms): 195 to 223 s each on 16 vCPUs (AMD EPYC).", "a reference gas, relaxed in RPBE in VASP, with its vibrations, 2 runs (2 to 5 atoms): 90 to 269 s each on 16 vCPUs (AMD EPYC, Intel Xeon).", "a reference gas, relaxed in r²SCAN+rVV10 in VASP, with its vibrations, 2 runs (2 to 5 atoms): 550 to 2,214 s each on 16 vCPUs (AMD EPYC).", "single points in r²SCAN and r²SCAN+rVV10 in VASP, with Bader charges by critic2, and r²SCAN's levels on the fine mesh, 9 runs (120 to 121 atoms): 3,557 to 8,348 s each on 32 vCPUs (AMD EPYC, Intel Xeon).", "a PBEsol single point in VASP, on the coarse mesh, 9 runs (120 to 121 atoms): 753 to 1,452 s each on 16 vCPUs (AMD EPYC, Intel Xeon).", "a RPBE single point in VASP, on the coarse mesh, 9 runs (120 to 121 atoms): 773 to 1,512 s each on 16 vCPUs (AMD EPYC, Intel Xeon).", "a search for forms and paths with the learned potential PET-MAD-S 1.6, which only proposes structures (121 atoms): 1,619 s on 8 vCPUs (AMD EPYC).", "a search for forms and paths with the learned potential PET-OMat-S 1.0, which only proposes structures (121 atoms): 1,270 s on 8 vCPUs (AMD EPYC).", "the choice of the next runs, with any further paths from the learned potential PET-MAD-S 1.6, 14 runs: 2 to 4 s each on 4 vCPUs (AMD EPYC, Intel Xeon).", "a r²SCAN single point in VASP, to screen a proposed structure, 92 runs (121 atoms): 631 to 3,028 s each on 16 vCPUs (AMD EPYC, Intel Xeon).", "a r²SCAN relaxation in VASP, with the guest's force constants, 8 runs (121 atoms): 2,421 to 8,179 s each on 32 vCPUs (AMD EPYC, Intel Xeon).", "a r²SCAN search for a saddle in VASP, with the guest's force constants and a descent to its ends, 10 runs (121 atoms): 4,369 to 15,189 s each on 32 vCPUs (AMD EPYC, Intel Xeon).", "a r²SCAN search for a saddle in VASP, from an elastic band, with the guest's force constants and a descent to its ends, 2 runs (121 atoms): 12,972 to 22,552 s each on 32 vCPUs (AMD EPYC).", "PBEsol single points in VASP, with and without spin, 2 runs (121 atoms): 1,969 to 2,705 s each on 16 vCPUs (Intel Xeon)."]}